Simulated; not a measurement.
{"formula": "CaAgAs", "space_group": "P6_3/mmc", "property": "electric field gradients and quadrupole couplings", "method": {"name": "r²SCAN", "program": "dft", "known_error": "In our tests on 74 crystals, 83 quadrupole couplings of various elements lay typically 10% from the measured ones, and within 25% four times in five, though small ones can be far off."}, "notes": ["The gradients are for atoms at rest. Vzz is the tensor's principal value of largest size. A coupling is the size of eQVzz/h, for the isotope's tabulated quadrupole moment Q (Stone, IAEA, INDC(NDS)-0833, 2021)."], "caution": "The crystal's structure or ground state is in some doubt; see the notes after the results.", "structure": {"cell": {"a": 4.459, "c": 7.785}, "sites": [["Ca", "2a", 0, 0, 0], ["Ag", "2c", "1/3", "2/3", 0.25], ["As", "2d", "1/3", "2/3", 0.75]], "relaxed_in": "r²SCAN", "starting_structure": "a calculated one from the Open Quantum Materials Database"}, "values": {"sites": {"Ca": {"Vzz_1e21_V_per_m2": 0.22, "asymmetry": 0.0, "isotope": "43Ca", "quadrupole_coupling_size_MHz": 0.222, "highest_NQR_line_MHz": 0.048}, "Ag": {"Vzz_1e21_V_per_m2": 17.2, "asymmetry": 0.0}, "As": {"Vzz_1e21_V_per_m2": -8.61, "asymmetry": 0.0, "Vzz_axis": "along c", "isotope": "75As", "quadrupole_coupling_size_MHz": 64.7, "highest_NQR_line_MHz": 32.4}}}, "ground_state": {"method": "r²SCAN", "program": "dft", "energy_above_hull_meV_per_atom": 42, "magnetic_order": "none"}, "notes_on_the_results": {"notes": ["By Löwdin's projections, As's p orbital along the axis of Vzz holds 1.54 electrons, and the two across it 1.39 each on average. These counts move charge from anions to cations, so they compare only between sites with like neighbours, and to about 0.03 electron. In our tests an imbalance of under 0.2 electron followed the gradient poorly.", "The remaining notes are on the crystal's structure and ground state.", "The crystal lies 42 meV per atom above another structure of this formula, a measured one (COD 7209305) in space group P-62m.", "In r²SCAN, a gap as narrow as this crystal's is often half the real one, or less."]}, "run_times": {"this_property": ["r²SCAN single point with electric field gradients, 2 runs (6 atoms): 11 s (3,564 k-points) and 20 s (1,568 k-points) on 4 vCPUs.", "r²SCAN single point (6 atoms, 847 k-points): 5 s on 4 vCPUs (AMD EPYC).", "Together these used 2.4 vCPU-minutes."]}}